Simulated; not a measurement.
{"formula": "Mg2Rh5AuB2", "space_group": "P4/mbm", "property": "orbital make-up of the electronic states", "method": {"name": "r²SCAN, with Löwdin's projections of the states", "program": "our DFT code", "known_error": "In our tests on 61 crystals, our DFT code and VASP agreed within 0.05 eV on a centre and 1 point on a share nine times in ten, but another choice of orbitals often changes a share by 10 to 60% of itself, and typically moves a centre by 0.1 eV, or by 0.3 for an early metal's d and 0.7 for a metal's p."}, "notes": ["Our DFT code projects the states on free atoms' orbitals, made orthogonal by Löwdin's method, and our own script averages over energy, so counts and shares are approximate.", "A shell's centre is the mean energy of the middle 80% of its filled states, over all its element's atoms, and its marks are the means around their 10% and 90% points. Its count includes its share of the bonds, so a formally empty shell has one too.", "Energies are from the Fermi level, and states are counted down to −12 eV, or −17 for B 2p. A shell may have gaps between its marks, so its centre is a mean and needn't be a level. Weight in a distant band can pull a mark far out, and the centre too.", "Densities of states are of both spins, and are converged to about 5%, except beside narrow peaks and in dips. Those at the Fermi level are averaged over about 0.1 eV, so beside a steep edge they take in its tail.", "The rest of the states lies in shells that aren't named, such as most elements' outer s, or in no orbital, as between the atoms. Most metals' empty p shells aren't projected on, so their neighbours' counts and shares take in part of that weight.", "These states are calculated without spin–orbit coupling, which would split Au 5d."], "values": {"filled_shells": {"Rh 4d": {"electrons_per_atom": 8.4, "centre_eV": -2.64, "lower_mark_eV": -5.5, "upper_mark_eV": -0.8}, "Au 5d": {"electrons_per_atom": 9.6, "centre_eV": -4.44, "lower_mark_eV": -5.9, "upper_mark_eV": -1.5}, "B 2p": {"electrons_per_atom": 2.4, "centre_eV": -4.52, "lower_mark_eV": -6.3, "upper_mark_eV": -1.5}}, "states_at_the_fermi_level_per_eV_per_atom": 0.4, "mean_states_per_eV_per_atom_in_ranges_from_the_fermi_level": {"−1.5 to 0 eV": 0.98, "−0.3 to 0 eV": 0.44, "0 to 0.3 eV": 0.4, "0 to 1.5 eV": 0.31}, "shares_at_the_fermi_level_percent": {"Rh 4d": 73, "B 2p": 7, "Au 5d": 6, "the rest": 14}, "states_at_the_fermi_level_per_eV_per_atom_of_its_element": {"Rh 4d": 0.58, "Au 5d": 0.24, "B 2p": 0.14}}, "structure": {"cell": {"a": 9.566, "c": 2.93}, "sites": [["Mg", "4g", 0.1776, 0.6776, 0], ["Rh", "2c", 0, 0.5, 0.5], ["Rh", "8j", 0.0709, 0.2264, 0.5], ["Au", "2a", 0, 0, 0], ["B", "4g", 0.3759, 0.8759, 0]], "relaxed_in": "r²SCAN", "starting_structure": "a calculated one from the Alexandria database"}, "ground_state": {"method": "r²SCAN", "program": "our DFT code", "energy_above_hull_meV_per_atom": 0, "magnetic_order": "none"}, "notes_on_the_results": {"notes": ["Within 1.5 eV of the Fermi level the density of states, per eV and atom and averaged over about 0.1 eV, is highest (1.42) at the lower end of that range. Within 1.5 eV of the Fermi level it is lowest (0.19) at +0.65 eV."]}, "run_times": {"this_property": ["Our DFT code, r²SCAN single point with density of states (20 atoms, 192 k-points, 1,078-point k-mesh for the density of states): 35 s on 16 vCPUs (AMD EPYC)."]}}